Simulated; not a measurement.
{"formula": "Y3Fe8Al", "space_group": "R3m", "property": "electric field gradients and quadrupole couplings", "method": {"name": "r²SCAN", "program": "dft", "known_error": "In our tests on 74 crystals, none a known magnet or with a U, 83 quadrupole couplings lay typically 10% from the measured ones, but small ones can be far off, and in four salts with nearly degenerate d orbitals Fe's Mössbauer splittings were mostly 1.6 to 3 times too large."}, "notes": ["The gradients are for atoms at rest. Vzz is the tensor's principal value of largest size. A coupling is the size of eQVzz/h, for the isotope's tabulated quadrupole moment Q (Stone, IAEA, INDC(NDS)-0833, 2021). A site's number counts its element's sites in the structure's order.", "The gradients are those of the magnetic state, whose order, uneven filling of the orbitals or slight distortion can give a site a gradient or an asymmetry that the structure's symmetry forbids. Where it makes a site's atoms differ, the largest is given. An NQR line leaves out the hyperfine field of that order, which would split it.", "The remaining notes are on the crystal's structure and ground state.", "r²SCAN puts the magnetic metals Cr, Fe and Co too low in energy beside many of their compounds, so one that has been made can seem unstable, most of all where that element is among its competing phases.", "r²SCAN can give a metal moments that are too large, or that the real one lacks, and can choose the wrong order."], "structure": {"cell": {"a": 5.125, "c": 25.084}, "sites": [["Y", "3a", 0, 0, 0], ["Y", "3a", 0, 0, 0.1271], ["Y", "3a", 0, 0, 0.5066], ["Fe", "3a", 0, 0, 0.3173], ["Fe", "3a", 0, 0, 0.8153], ["Fe", "9b", 0.1641, 0.8359, 0.8994], ["Fe", "9b", 0.1688, 0.8312, 0.3953], ["Al", "3a", 0, 0, 0.6296]], "relaxed_in": "r²SCAN", "starting_structure": "a calculated one from the Alexandria database"}, "values": {"sites": {"Y1": {"Vzz_1e21_V_per_m2": 2.29, "asymmetry": 0.0}, "Y2": {"Vzz_1e21_V_per_m2": -1.03, "asymmetry": 0.0}, "Y3": {"Vzz_1e21_V_per_m2": -1.76, "asymmetry": 0.0}, "Fe1": {"Vzz_1e21_V_per_m2": -6.07, "asymmetry": 0.0}, "Fe2": {"Vzz_1e21_V_per_m2": -6.39, "asymmetry": 0.0}, "Fe3": {"Vzz_1e21_V_per_m2": -6.66, "asymmetry": 0.18}, "Fe4": {"Vzz_1e21_V_per_m2": -6.66, "asymmetry": 0.05}, "Al": {"Vzz_1e21_V_per_m2": 0.04, "asymmetry": 0.0, "Vzz_axis": "along c (towards a neighbouring Y)", "isotope": "27Al", "quadrupole_coupling_size_MHz": 0.15, "highest_NQR_line_MHz": 0.045}}}, "ground_state": {"method": "r²SCAN", "program": "dft", "energy_above_hull_meV_per_atom": 96, "magnetic_order": "antiferromagnetic"}, "notes_on_the_results": {"notes": ["By Löwdin's projections, Al's p orbital along the axis of Vzz holds 0.91 electrons, and the two across it 0.93 each on average. These counts move charge from anions to cations, so they compare only between sites with like neighbours, and to about 0.03 electron. In our tests an imbalance of under 0.2 electron followed the gradient poorly.", "At Y1, Y2, Y3, Fe1, Fe2, Fe3 and Fe4, a coarser mesh of k-points may change the gradient by up to a quarter, or by 0.04 × 10²¹ V/m² where it is small."]}, "run_times": {"this_property": ["r²SCAN single point with electric field gradients, 2 runs (24 atoms, spin-polarised): 2.4 min (256 k-points) and 4.0 min (675 k-points) on 16 vCPUs (AMD EPYC).", "r²SCAN single point (24 atoms, 256 k-points, spin-polarised): 2.7 min on 16 vCPUs (AMD EPYC).", "Together these used 2.4 vCPU-hours."]}}